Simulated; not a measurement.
{"formula": "AsSF", "space_group": "P2_1/m", "property": "point defect", "of": {"defect": "S vacancy"}, "method": {"name": "r²SCAN+rVV10 supercell at one k-point, searched from several starting structures in PBEsol, corrected for its size, and set against HSE06's band edges", "program": "VASP 6.6.1, with our DFT code for the band edges and the permittivity, and pydefect 0.10.1 for the correction", "known_error": "Seven anion vacancies' levels were 0.6 eV from measured ones on average; formation energies were 0.5 eV off for Schottky and Frenkel pairs, nearly all in halides, and a like calculation of neutral oxygen vacancies was 0.8 eV off."}, "notes": ["Charges from +2 to −2 were calculated, in a supercell of 48 atoms whose images lie 10.4 Å apart. There, at one mean-value k-point, away from Γ, VASP relaxed twelve defect structures with PBEsol, and then, with r²SCAN+rVV10, the best at each charge that the defect held. A relaxation stops, often at its first step in the second functional, once it is predicted to gain under 4 meV more in the first or 8 meV in the second, and that gain is counted. One that runs out of steps may have up to 50 meV left. The size correction (after Kumagai and Oba) uses a static permittivity of 3.9 to 9.7 by axis.", "Only the nearest neighbours are listed, so longer bonds may be left out.", "The remaining notes are on the crystal's structure and ground state.", "The gap in r²SCAN+rVV10 is typically 20 to 30% too narrow, by our tests."], "caution": "Some of these results are doubtful; see the notes after them.", "values": {"stable_charges": null, "transition_levels": null, "formation_energy_with_fermi_level_at_valence_band_top_eV": null, "formation_energy_with_fermi_level_in_mid_gap_eV": null}, "structure": {"cell": {"a": 4.668, "b": 3.266, "c": 8.117, "beta": 92.7}, "sites": [["As", "2e", 0.2366, 0.25, 0.1702], ["S", "2e", 0.764, 0.25, 0.6393], ["F", "2e", 0.6166, 0.25, 0.1407]], "relaxed_in": "r²SCAN+rVV10", "starting_structure": "a calculated one from the Alexandria database"}, "ground_state": {"method": "r²SCAN+rVV10", "program": "our DFT code", "energy_above_hull_meV_per_atom": 54, "magnetic_order": "none"}, "notes_on_the_results": {"notes": ["The band edges are HSE06's, by our DFT code, 3.4 eV apart. Aligned by the mean electrostatic potential, HSE06's valence-band top lies 0.31 eV below r²SCAN+rVV10's, and its conduction-band bottom 0.32 eV above r²SCAN+rVV10's, whose gap is 2.82 eV with the supercell's settings. Unless it is said below, a deep level stays put while those edges move, so its depth changes by that edge's shift.", "The defect's levels aren't settled, since at a charge of +2 and −2 the whole cell rearranged. Started from the same rearrangement, the perfect supercell gains nothing that matters in PBEsol, so the rearrangement is the defect's own, and reaches too far for this cell.", "The study goes on without counting those runs of the defect, so none of the numbers below is settled. That leaves no calculated state at a charge of +2, though one there may be stable. It may lie far lower, so any formation energy below may be far too high, and any charge beyond those that were calculated is a guess. As the Fermi level rises through the gap, the defect's charge goes from +1 to 0, then −1, then −2. (+1/0) lies 0.49 eV above the valence-band top and 2.96 eV below the conduction-band bottom. (0/−1) lies 2.48 eV above the valence-band top and 0.97 eV below the conduction-band bottom. (−1/−2) lies 3.41 eV above the valence-band top and 0.04 eV below the conduction-band bottom. But one of the defect's orbitals is on the border between those that move with their band edge and those that don't, which leaves its donor level (between 2.96 and 3.27 eV below the conduction-band bottom) unsettled.", "At a charge of +1, with one unpaired electron and 48% of the atoms' spin on two As, its 2 nearest As (at first 2.25 Å away) move about 0.05 Å outwards. At a charge of 0, its 2 nearest As (at first 2.25 Å away) move by under 0.05 Å on average. At a charge of −1, with one unpaired electron and 74% of the atoms' spin on two As, its 2 nearest As (at first 2.25 Å away) move about 0.05 Å outwards. At a charge of −2, one As atom nearby moves 1.0 Å towards the site, and then has 1 F at 1.86 Å.", "Formation energy, not settled: 1.53 eV with the Fermi level in mid-gap (1.04 eV at the valence-band top and 0.53 eV at the conduction-band bottom), under the conditions of growth that favour the defect most, with a chemical potential, counted from the element at 0 K, of −0.21 eV for S, in equilibrium with solid As₂S₃ from the Materials Project and solid As₄S₄ from the Materials Project. Under the conditions that favour it least, it costs 0.21 eV more. These energies put the crystal 54 meV per atom above its competing phases of other formulas, so it is taken as level with them, which narrows the chemical potentials' range or fixes them.", "At a charge of −1 the defect can capture a hole from the valence-band top, which frees 2.48 eV. Its luminescence isn't settled, since its levels aren't, so these numbers are only for information. The atoms then move, by 4.6 amu^½ Å in mass-weighted distance, and give 0.41 eV to phonons, so the emission peaks at 2.07 eV. Of that relaxation, 0.12 eV is the correction for the cell's size, mostly for the ions' polarisation beyond it. The motion and its forces are only those within the cell. By the forces that set off that motion, the phonons' mean energy is 34 meV, and so the Huang–Rhys factor is 12. That makes the band 0.28 eV wide at half its height in the cold, and 0.36 eV at 300 K. The two states' parabolas cross 2.6 eV up, which is the classical barrier to capture without light. Any error in HSE06's gap passes into these energies.", "At a charge of +2 and −2 at least one starting structure didn't settle, or rearranged the whole cell, and is left out. That near the conduction-band bottom, and at so high a charge, (−1/−2) may not lie in the gap at all, given the error of the correction for the cell's size.", "These further numbers aren't settled. States at a charge of +2 and −2 aren't counted, since the whole cell rearranged. If they are counted, then by r²SCAN+rVV10's own states, at +2, +1, 0, −1 and −2, (−1/−2) lies 0.70 eV below the conduction-band bottom, and the uncounted state at a charge of +2 misses being stable by 0.71 eV. A carrier in a wide orbital is counted from its band edge there, and moves with it from r²SCAN to HSE06. The energy of so spread a hole depends on the cell. At its one k-point, the perfect crystal's highest filled level lies 0.03 eV below the valence-band top.", "The remaining notes are on the crystal's structure and ground state.", "The crystal's relaxation began in space group P-1 with 6 atoms in the primitive cell, and ended within 0.03 Å of the higher symmetry of space group P2_1/m.", "Started from a learned potential's guess instead, DFT relaxes the crystal into another form, with space group C2/m and 20.57 Å³ per atom, which is 5 meV per atom lower."]}, "run_times": {"this_property": ["Our DFT code, r²SCAN single point, 2 runs (6 atoms): 9 s (80 k-points) and 17 s (324 k-points) on 4 vCPUs (AMD EPYC).", "Our DFT code, r²SCAN single point with band energies, 3 runs (6 atoms, 80 k-points): from 10 s (bands at 75 k-points) to 12 s (bands at 60 k-points) on 4 vCPUs (AMD EPYC), summing to 33 s.", "Our DFT code, HSE06 single point with band energies (6 atoms, 80 k-points, bands at 6 k-points): 47 s on 16 vCPUs (AMD EPYC).", "Our DFT code, r²SCAN single point with band energies (6 atoms, 144 k-points, bands at 4 k-points): 13 s on 4 vCPUs (Intel Xeon).", "Our DFT code, r²SCAN DFPT Γ-point phonons, permittivity and Born charges with their ground state (6 atoms, 120 k-points, further k-points of its own for the field's response): 19 s on 16 vCPUs (AMD EPYC).", "pydefect, finite-size charge corrections, 15 runs: 2 to 7 s each on 4 vCPUs, summing to 45 s.", "Its runs, timed or not, include those on the perfect crystal, and any on an element, but not those behind its hull of competing phases."]}}